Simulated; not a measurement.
{"formula": "Cs4Mg3F10", "space_group": "Cmce", "property": "infrared spectrum", "method": {"name": "r²SCAN, from the harmonic vibrations at Γ and the Born charges", "program": "dft", "known_error": "In our tests of r²SCAN on 200 measured infrared and Raman lines of 41 crystals, half of the frequencies were within 1.6% and nine in ten within 7%, soft ones worst, but no intensity was compared with a measurement."}, "notes": ["By symmetry, the optical modes are 14Ag + 10B1g + 9B2g + 15B3g, seen in Raman spectra alone; 16B1u + 15B2u + 10B3u, seen in infrared spectra alone; and 10Au, seen in neither.", "Only a few kinds of bond are examined in naming a mode's motion, so it may also stretch others.", "The lines are at their harmonic, transverse frequencies. Stability away from Γ wasn't calculated. Intensities are areas, averaged over directions and for a mole of the formula as it's written. A relative one has the largest as 100, and is null where symmetry forbids the line. Brackets give the direction of the field that is absorbed. Only the main shares of the kinetic energy are given.", "The remaining notes are on the crystal's structure and ground state.", "The gap of a halide in r²SCAN is typically 25 to 35% too narrow, by our tests."], "caution": "Some of these results are doubtful; see the notes after them.", "structure": {"cell": {"a": 6.127, "b": 14.559, "c": 13.628}, "sites": [["Cs", "8f", 0, 0.0509, 0.3612], ["Cs", "8f", 0, 0.246, 0.1071], ["Mg", "4a", 0, 0, 0], ["Mg", "8f", 0, 0.1166, 0.8427], ["F", "8e", 0.25, 0.3902, 0.25], ["F", "8f", 0, 0.0257, 0.1428], ["F", "8f", 0, 0.2478, 0.8518], ["F", "16g", 0.2101, 0.0962, 0.96]], "relaxed_in": "r²SCAN", "starting_structure": "a measured one from the Crystallography Open Database"}, "values": {"infrared_active_lines": 41, "strongest_line_cm-1": 473, "its_intensity_km_per_mol": 732, "total_intensity_km_per_mol": 3619, "highest_polar_longitudinal_frequency_cm-1": 544, "lines": [{"frequency_cm-1": 37, "symmetry": "B1u (∥ c)", "relative_intensity": 0, "raman_active": false, "kinetic_energy": "Cs 79%, F 16%"}, {"frequency_cm-1": 45, "symmetry": "Ag", "relative_intensity": null, "raman_active": true, "kinetic_energy": "Cs 85%"}, {"frequency_cm-1": 47, "symmetry": "Au", "relative_intensity": null, "raman_active": false, "kinetic_energy": "Cs 85%"}, {"frequency_cm-1": 48, "symmetry": "B2u (∥ b)", "relative_intensity": 0, "raman_active": false, "kinetic_energy": "Cs 97%"}, {"frequency_cm-1": 48, "symmetry": "B1u (∥ c)", "relative_intensity": 6, "raman_active": false, "kinetic_energy": "Cs 80%, F 17%"}, {"frequency_cm-1": 49, "symmetry": "B1g", "relative_intensity": null, "raman_active": true, "kinetic_energy": "Cs 73%, F 20%"}, {"frequency_cm-1": 50, "symmetry": "B3g", "relative_intensity": null, "raman_active": true, "kinetic_energy": "Cs 97%"}, {"frequency_cm-1": 50, "symmetry": "Ag", "relative_intensity": null, "raman_active": true, "kinetic_energy": "Cs 92%"}, {"frequency_cm-1": 61, "symmetry": "B3g", "relative_intensity": null, "raman_active": true, "kinetic_energy": "Cs 99%"}, {"frequency_cm-1": 65, "symmetry": "B3u (∥ a)", "relative_intensity": 0, "raman_active": false, "kinetic_energy": "Cs 95%"}, {"frequency_cm-1": 67, "symmetry": "B2g", "relative_intensity": null, "raman_active": true, "kinetic_energy": "Cs 98%"}, {"frequency_cm-1": 70, "symmetry": "B2u (∥ b)", "relative_intensity": 0, "raman_active": false, "kinetic_energy": "Cs 95%"}, {"frequency_cm-1": 70, "symmetry": "Au", "relative_intensity": null, "raman_active": false, "kinetic_energy": "Cs 92%"}, {"frequency_cm-1": 72, "symmetry": "B3g", "relative_intensity": null, "raman_active": true, "kinetic_energy": "Cs 98%"}, {"frequency_cm-1": 72, "symmetry": "B1u (∥ c)", "relative_intensity": 3, "raman_active": false, "kinetic_energy": "Cs 84%"}, {"frequency_cm-1": 74, "symmetry": "Ag", "relative_intensity": null, "raman_active": true, "kinetic_energy": "Cs 96%"}, {"frequency_cm-1": 75, "symmetry": "B1g", "relative_intensity": null, "raman_active": true, "kinetic_energy": "Cs 98%"}, {"frequency_cm-1": 76, "symmetry": "B3g", "relative_intensity": null, "raman_active": true, "kinetic_energy": "Cs 94%"}, {"frequency_cm-1": 81, "symmetry": "B2g", "relative_intensity": null, "raman_active": true, "kinetic_energy": "Cs 99%"}, {"frequency_cm-1": 83, "symmetry": "B2u (∥ b)", "relative_intensity": 0, "raman_active": false, "kinetic_energy": "Cs 94%"}, {"frequency_cm-1": 83, "symmetry": "B1u (∥ c)", "relative_intensity": 8, "raman_active": false, "kinetic_energy": "Cs 62%, F 32%"}, {"frequency_cm-1": 83, "symmetry": "Ag", "relative_intensity": null, "raman_active": true, "kinetic_energy": "Cs 96%"}, {"frequency_cm-1": 98, "symmetry": "B1g", "relative_intensity": null, "raman_active": true, "kinetic_energy": "F 65%, Cs 25%"}, {"frequency_cm-1": 99, "symmetry": "Ag", "relative_intensity": null, "raman_active": true, "kinetic_energy": "F 73%, Cs 23%"}, {"frequency_cm-1": 99, "symmetry": "B2u (∥ b)", "relative_intensity": 2, "raman_active": false, "kinetic_energy": "F 84%"}, {"frequency_cm-1": 104, "symmetry": "B3u (∥ a)", "relative_intensity": 17, "raman_active": false, "kinetic_energy": "F 69%, Cs 18%"}, {"frequency_cm-1": 105, "symmetry": "B2u (∥ b)", "relative_intensity": 24, "raman_active": false, "kinetic_energy": "F 54%, Cs 31%, Mg 15%"}, {"frequency_cm-1": 109, "symmetry": "B2g", "relative_intensity": null, "raman_active": true, "kinetic_energy": "F 98%"}, {"frequency_cm-1": 114, "symmetry": "B1g", "relative_intensity": null, "raman_active": true, "kinetic_energy": "F 96%"}, {"frequency_cm-1": 114, "symmetry": "B1u (∥ c)", "relative_intensity": 8, "raman_active": false, "kinetic_energy": "F 61%, Cs 26%"}, {"frequency_cm-1": 120, "symmetry": "Au", "relative_intensity": null, "raman_active": false, "kinetic_energy": "F 97%"}, {"frequency_cm-1": 121, "symmetry": "B3u (∥ a)", "relative_intensity": 14, "raman_active": false, "kinetic_energy": "F 81%"}, {"frequency_cm-1": 129, "symmetry": "B3g", "relative_intensity": null, "raman_active": true, "kinetic_energy": "F 89%"}, {"frequency_cm-1": 135, "symmetry": "Au", "relative_intensity": null, "raman_active": false, "kinetic_energy": "F 66%, Cs 19%"}, {"frequency_cm-1": 138, "symmetry": "B3g", "relative_intensity": null, "raman_active": true, "kinetic_energy": "F 78%, Mg 19%"}, {"frequency_cm-1": 142, "symmetry": "Ag", "relative_intensity": null, "raman_active": true, "kinetic_energy": "F 83%"}, {"frequency_cm-1": 145, "symmetry": "B2g", "relative_intensity": null, "raman_active": true, "kinetic_energy": "F 98%"}, {"frequency_cm-1": 147, "symmetry": "B2u (∥ b)", "relative_intensity": 1, "raman_active": false, "kinetic_energy": "F 66%, Mg 32%"}, {"frequency_cm-1": 148, "symmetry": "B1u (∥ c)", "relative_intensity": 2, "raman_active": false, "kinetic_energy": "F 85%"}, {"frequency_cm-1": 149, "symmetry": "B3u (∥ a)", "relative_intensity": 0, "raman_active": false, "kinetic_energy": "F 84%"}, {"frequency_cm-1": 157, "symmetry": "B1g", "relative_intensity": null, "raman_active": true, "kinetic_energy": "F 100%"}, {"frequency_cm-1": 159, "symmetry": "Au", "relative_intensity": null, "raman_active": false, "kinetic_energy": "F 98%"}, {"frequency_cm-1": 165, "symmetry": "B3u (∥ a)", "relative_intensity": 2, "raman_active": false, "kinetic_energy": "F 100%"}, {"frequency_cm-1": 169, "symmetry": "B2g", "relative_intensity": null, "raman_active": true, "kinetic_energy": "F 96%"}, {"frequency_cm-1": 186, "symmetry": "B1g", "relative_intensity": null, "raman_active": true, "kinetic_energy": "F 95%"}, {"frequency_cm-1": 197, "symmetry": "Ag", "relative_intensity": null, "raman_active": true, "kinetic_energy": "F 95%"}, {"frequency_cm-1": 199, "symmetry": "B1u (∥ c)", "relative_intensity": 0, "raman_active": false, "kinetic_energy": "F 61%, Mg 38%"}, {"frequency_cm-1": 201, "symmetry": "B3g", "relative_intensity": null, "raman_active": true, "kinetic_energy": "F 85%"}, {"frequency_cm-1": 213, "symmetry": "Au", "relative_intensity": null, "raman_active": false, "kinetic_energy": "F 95%"}, {"frequency_cm-1": 216, "symmetry": "B2u (∥ b)", "relative_intensity": 0, "raman_active": false, "kinetic_energy": "F 77%, Mg 23%"}, {"frequency_cm-1": 223, "symmetry": "B3g", "relative_intensity": null, "raman_active": true, "kinetic_energy": "F 79%, Mg 20%", "motion": "stretches Mg–F"}, {"frequency_cm-1": 224, "symmetry": "B2g", "relative_intensity": null, "raman_active": true, "kinetic_energy": "F 100%"}, {"frequency_cm-1": 230, "symmetry": "B1g", "relative_intensity": null, "raman_active": true, "kinetic_energy": "F 78%, Mg 22%", "motion": "stretches Mg–F"}, {"frequency_cm-1": 231, "symmetry": "B1u (∥ c)", "relative_intensity": 4, "raman_active": false, "kinetic_energy": "F 80%, Mg 20%"}, {"frequency_cm-1": 233, "symmetry": "B3u (∥ a)", "relative_intensity": 11, "raman_active": false, "kinetic_energy": "F 51%, Mg 49%"}, {"frequency_cm-1": 245, "symmetry": "Ag", "relative_intensity": null, "raman_active": true, "kinetic_energy": "F 85%"}, {"frequency_cm-1": 257, "symmetry": "B2u (∥ b)", "relative_intensity": 0, "raman_active": false, "kinetic_energy": "F 86%", "motion": "stretches Mg–F"}, {"frequency_cm-1": 257, "symmetry": "B3u (∥ a)", "relative_intensity": 0, "raman_active": false, "kinetic_energy": "F 94%"}, {"frequency_cm-1": 260, "symmetry": "Au", "relative_intensity": null, "raman_active": false, "kinetic_energy": "F 96%"}, {"frequency_cm-1": 261, "symmetry": "B3g", "relative_intensity": null, "raman_active": true, "kinetic_energy": "F 84%, Mg 16%"}, {"frequency_cm-1": 262, "symmetry": "B1u (∥ c)", "relative_intensity": 5, "raman_active": false, "kinetic_energy": "F 93%"}, {"frequency_cm-1": 266, "symmetry": "B2g", "relative_intensity": null, "raman_active": true, "kinetic_energy": "F 96%", "motion": "stretches Mg–F"}, {"frequency_cm-1": 276, "symmetry": "B2u (∥ b)", "relative_intensity": 0, "raman_active": false, "kinetic_energy": "F 74%, Mg 25%"}, {"frequency_cm-1": 279, "symmetry": "Au", "relative_intensity": null, "raman_active": false, "kinetic_energy": "F 73%, Mg 27%"}, {"frequency_cm-1": 286, "symmetry": "B1g", "relative_intensity": null, "raman_active": true, "kinetic_energy": "F 79%, Mg 21%"}, {"frequency_cm-1": 293, "symmetry": "Ag", "relative_intensity": null, "raman_active": true, "kinetic_energy": "F 86%"}, {"frequency_cm-1": 296, "symmetry": "B3u (∥ a)", "relative_intensity": 24, "raman_active": false, "kinetic_energy": "F 83%, Mg 17%"}, {"frequency_cm-1": 303, "symmetry": "B3g", "relative_intensity": null, "raman_active": true, "kinetic_energy": "F 91%"}, {"frequency_cm-1": 312, "symmetry": "B2g", "relative_intensity": null, "raman_active": true, "kinetic_energy": "F 92%"}, {"frequency_cm-1": 312, "symmetry": "B1u (∥ c)", "relative_intensity": 2, "raman_active": false, "kinetic_energy": "F 87%"}, {"frequency_cm-1": 312, "symmetry": "B2u (∥ b)", "relative_intensity": 12, "raman_active": false, "kinetic_energy": "F 87%"}, {"frequency_cm-1": 315, "symmetry": "Ag", "relative_intensity": null, "raman_active": true, "kinetic_energy": "F 90%"}, {"frequency_cm-1": 321, "symmetry": "B1g", "relative_intensity": null, "raman_active": true, "kinetic_energy": "F 96%", "motion": "stretches Mg–F"}, {"frequency_cm-1": 326, "symmetry": "B3g", "relative_intensity": null, "raman_active": true, "kinetic_energy": "F 98%", "motion": "stretches Mg–F"}, {"frequency_cm-1": 327, "symmetry": "B1u (∥ c)", "relative_intensity": 58, "raman_active": false, "kinetic_energy": "Mg 53%, F 47%", "motion": "stretches Mg–F"}, {"frequency_cm-1": 339, "symmetry": "Ag", "relative_intensity": null, "raman_active": true, "kinetic_energy": "F 85%"}, {"frequency_cm-1": 350, "symmetry": "Au", "relative_intensity": null, "raman_active": false, "kinetic_energy": "Mg 74%, F 25%", "motion": "stretches Mg–F"}, {"frequency_cm-1": 370, "symmetry": "B2g", "relative_intensity": null, "raman_active": true, "kinetic_energy": "Mg 82%, F 17%", "motion": "stretches Mg–F"}, {"frequency_cm-1": 377, "symmetry": "B1u (∥ c)", "relative_intensity": 9, "raman_active": false, "kinetic_energy": "F 84%, Mg 16%"}, {"frequency_cm-1": 383, "symmetry": "B3g", "relative_intensity": null, "raman_active": true, "kinetic_energy": "F 72%, Mg 28%", "motion": "stretches Mg–F"}, {"frequency_cm-1": 389, "symmetry": "B2u (∥ b)", "relative_intensity": 1, "raman_active": false, "kinetic_energy": "F 73%, Mg 27%"}, {"frequency_cm-1": 395, "symmetry": "B2u (∥ b)", "relative_intensity": 21, "raman_active": false, "kinetic_energy": "F 55%, Mg 44%", "motion": "stretches Mg–F"}, {"frequency_cm-1": 401, "symmetry": "Ag", "relative_intensity": null, "raman_active": true, "kinetic_energy": "Mg 61%, F 38%", "motion": "stretches Mg–F"}, {"frequency_cm-1": 422, "symmetry": "B1u (∥ c)", "relative_intensity": 17, "raman_active": false, "kinetic_energy": "Mg 52%, F 48%", "motion": "stretches Mg–F"}, {"frequency_cm-1": 423, "symmetry": "B3u (∥ a)", "relative_intensity": 5, "raman_active": false, "kinetic_energy": "F 59%, Mg 40%", "motion": "stretches Mg–F"}, {"frequency_cm-1": 431, "symmetry": "B3g", "relative_intensity": null, "raman_active": true, "kinetic_energy": "F 100%", "motion": "stretches Mg–F"}, {"frequency_cm-1": 434, "symmetry": "Ag", "relative_intensity": null, "raman_active": true, "kinetic_energy": "F 93%", "motion": "stretches Mg–F"}, {"frequency_cm-1": 435, "symmetry": "B1g", "relative_intensity": null, "raman_active": true, "kinetic_energy": "F 70%, Mg 30%", "motion": "stretches Mg–F"}, {"frequency_cm-1": 438, "symmetry": "Au", "relative_intensity": null, "raman_active": false, "kinetic_energy": "Mg 67%, F 33%", "motion": "stretches Mg–F"}, {"frequency_cm-1": 441, "symmetry": "B3u (∥ a)", "relative_intensity": 94, "raman_active": false, "kinetic_energy": "F 52%, Mg 48%", "motion": "stretches Mg–F"}, {"frequency_cm-1": 452, "symmetry": "B2u (∥ b)", "relative_intensity": 1, "raman_active": false, "kinetic_energy": "Mg 57%, F 42%", "motion": "stretches Mg–F"}, {"frequency_cm-1": 456, "symmetry": "B1u (∥ c)", "relative_intensity": 35, "raman_active": false, "kinetic_energy": "F 81%, Mg 19%", "motion": "stretches Mg–F"}, {"frequency_cm-1": 469, "symmetry": "B1u (∥ c)", "relative_intensity": 3, "raman_active": false, "kinetic_energy": "Mg 56%, F 44%", "motion": "stretches Mg–F"}, {"frequency_cm-1": 471, "symmetry": "B3g", "relative_intensity": null, "raman_active": true, "kinetic_energy": "Mg 50%, F 50%", "motion": "stretches Mg–F"}, {"frequency_cm-1": 473, "symmetry": "B2u (∥ b)", "relative_intensity": 100, "raman_active": false, "kinetic_energy": "Mg 57%, F 43%", "motion": "stretches Mg–F"}, {"frequency_cm-1": 484, "symmetry": "Ag", "relative_intensity": null, "raman_active": true, "kinetic_energy": "Mg 54%, F 46%", "motion": "stretches Mg–F"}, {"frequency_cm-1": 496, "symmetry": "B3g", "relative_intensity": null, "raman_active": true, "kinetic_energy": "F 65%, Mg 35%", "motion": "stretches Mg–F"}, {"frequency_cm-1": 539, "symmetry": "B2u (∥ b)", "relative_intensity": 0, "raman_active": false, "kinetic_energy": "Mg 77%, F 23%", "motion": "stretches Mg–F"}, {"frequency_cm-1": 541, "symmetry": "B1u (∥ c)", "relative_intensity": 1, "raman_active": false, "kinetic_energy": "Mg 72%, F 28%", "motion": "stretches Mg–F"}]}, "ground_state": {"method": "r²SCAN", "program": "dft", "energy_above_hull_meV_per_atom": 0, "magnetic_order": "none"}, "notes_on_the_results": {"notes": ["The second strongest line, at 441 cm⁻¹, is 94% as strong as the strongest, so a small error could make them change places.", "The Born charges, as means over directions and each element's atoms, are 1.34 for Cs, 2.01 for Mg and −1.14 for F."]}, "run_times": {"this_property": ["r²SCAN DFPT Γ-point phonons, permittivity and Born charges with their ground state (34 atoms, 16 k-points, further k-points of its own for the field's response): 95 s on 16 vCPUs (AMD EPYC)."]}}